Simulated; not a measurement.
{"formula": "Tl6VBr8", "space_group": "Fm-3m", "property": "relaxed structure and formation energy", "method": {"name": "r²SCAN+U+rVV10 (U = 1 eV on V)", "program": "our DFT code", "known_error": "On oxides and halides with a U in our tests, it missed measured formation enthalpies by 0.03 eV per atom and volumes by 2% on average. Its competing phases and elements may have used any of our builds. Put on one zero, their energies agreed within 0.13 meV per atom in nine of ten, but about one magnetic run in fifty ended in another state."}, "notes": ["A learned potential took the relaxation's first steps, and DFT finished it. No distortion of lower symmetry was looked for, except any that an order of spins or orbitals brings, so the crystal may be unstable against one.", "The values with spin–orbit coupling rest on a further run, with no atom moved and the spins started along c. All the others leave it out. In our tests on six compounds, our DFT code and VASP differed by 0.01 eV per atom on average in the coupling's effect on the formation energy.", "The hull is built from a list of measured and predicted phases of these elements, in the same method. Most of those were relaxed by a learned potential and then loosely by DFT, which in a few left the potential's cell as it was.", "The energies of the metals with a U, and of O₂, F₂ and Cl₂, each have a shift that is fitted to measured formation enthalpies.", "A label such as Br1 counts that element's sites, in the structure's order.", "The formation energy is relative to hcp Tl, V's fitted energy and solid Br₂.", "Our list of phases has no other structure of this formula, so none was compared.", "Its gap is called direct or indirect in the zone of the magnetic cell, which is twice as large as the crystal's primitive cell and folds its bands.", "In our tests on five chlorides and bromides, the gap in r²SCAN with a U was up to 1.5 eV too narrow.", "With spin–orbit coupling a gap in r²SCAN+U+rVV10 is usually too narrow, so it needn't be nearer the real one than the gap without.", "r²SCAN+U+rVV10 can choose the wrong magnetic order, or give one to a crystal that really has none."], "caution": "Some of these results are doubtful; see the notes after them.", "values": {"formation_energy_eV_per_atom": -0.948, "energy_above_hull_meV_per_atom": 61, "band_gap_eV": 1.76, "gap_is_direct": true, "least_direct_gap_eV": 1.76, "density_g_per_cm3": 5.74, "volume_Å3_per_atom": 36.96, "magnetic_order": "antiferromagnetic", "kind_of_order_is_decided_in_this_method": false, "net_moment_μB_per_formula_unit": 0.0, "formation_energy_with_spin_orbit_eV_per_atom": -0.879, "band_gap_with_spin_orbit_eV": 1.56, "dimensions_of_bonding": 3, "is_polar": false, "nearest_neighbours_Å": {"V–Br": 2.7, "Tl–Br": 3.26}, "neighbours": {"Tl": "6 Br (2 at 3.26 and 4 at 3.31 Å) [TlBr₆ octahedron, angles 71 to 109°]", "V": "6 Br at 2.70 Å [VBr₆ octahedron]", "Br1": "6 Tl at 3.26 Å", "Br2": "1 V at 2.70 Å and 4 Tl at 3.31 Å"}, "lowest_mixture_of_other_formulas": [{"formula": "TlBr", "space_group": "Pm-3m", "share_of_atoms": 0.667, "formation_energy_eV_per_atom": -0.954, "structure_is_from": "the Materials Project"}, {"formula": "TlVBr3", "space_group": "Pnma", "share_of_atoms": 0.333, "formation_energy_eV_per_atom": -1.117, "structure_is_by_analogy": true}], "energy_above_that_mixture_meV_per_atom": 61}, "structure": {"cell": {"a": 13.04}, "sites": [["Tl", "24d", 0, 0.25, 0.25], ["V", "4a", 0, 0, 0], ["Br", "8c", 0.25, 0.25, 0.25], ["Br", "24e", 0.2071, 0, 0]], "relaxed_in": "r²SCAN+U+rVV10 (U = 1 eV on V)", "before_relaxation": {"source": "a calculated one, made by putting other elements into a structure from the Materials Project or the Crystallography Open Database and relaxing it with the learned potential PET-OMat", "space_group": "Fm-3m", "cell": {"a": 13.312}, "sites": [["Tl", "24d", 0, 0.25, 0.25], ["V", "4a", 0, 0, 0], ["Br", "8c", 0.25, 0.25, 0.25], ["Br", "24e", 0.2025, 0, 0]]}}, "notes_on_the_results": {"notes": ["Through its 6 Br, Tl shares edges with 8 Tl and 2 V, and corners with 6 Tl (Tl–Br–Tl 161 to 180°). Through its 6 Br, V shares edges with 12 Tl.", "The magnetic order is undecided, since the lowest states are too close to rank with confidence. The spins lie 9.2 Å or more apart and hardly couple, so they would be paramagnetic at all but the lowest temperatures.", "The gap depends on the order: in r²SCAN+U+rVV10 and on the same k-points, another state, with a net moment of 3.0 μB per formula unit, has a gap that is 0.05 eV narrower.", "Occupations of the d shells' natural orbitals, out of 1 for each spin, with U = 1 eV on V: V, majority 0.99 × 3, 0.15 × 2 and minority 0.12 × 2, 0.03 × 3.", "Its band edges weren't searched for again with spin–orbit coupling, so its gap with that may be too wide."]}, "run_times": {"relaxation_and_ground_state": ["The learned potential PET-OMat, first guess at the structure, which DFT may not use (15 atoms): 13 s on 4 vCPUs (Intel Xeon).", "Our DFT code, r²SCAN+U+rVV10 single point, 4 runs (spin-polarised): from 17 s (15 atoms, 16 k-points) to 30 s (30 atoms, 8 k-points, light settings) on 4 vCPUs (Intel Xeon), summing to 87 s.", "Our DFT code, r²SCAN+U+rVV10 single point (30 atoms, 16 k-points, spin-polarised, light settings): 8 s on 16 vCPUs (Intel Xeon).", "Our DFT code, r²SCAN+U+rVV10 relaxation, 3 runs (spin-polarised): from 9 s (15 atoms, 16 k-points, 5 steps) to 23 s (30 atoms, 32 k-points, 2 steps) on 16 vCPUs (Intel Xeon), summing to 44 s.", "Our DFT code, r²SCAN+U+rVV10 single point (15 atoms, 16 k-points, light settings): 56 s on 4 vCPUs (Intel Xeon).", "Our DFT code, r²SCAN+U+rVV10 single point with band energies, 3 runs (30 atoms, spin-polarised): from 21 s (32 k-points, bands at 4 k-points) to 53 s (32 k-points, bands at 15 k-points) on 16 vCPUs (Intel Xeon), summing to 1.8 min.", "Our DFT code, r²SCAN+U+rVV10+SOC single point with band energies (30 atoms, 8 k-points, bands at 7 k-points): 59 s on 16 vCPUs (Intel Xeon).", "Together these used 69 vCPU-minutes."]}}